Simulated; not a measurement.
{"formula": "YGaS3", "space_group": "Ama2", "property": "lattice thermal conductivity", "of": {"temperature_K": 300}, "method": {"name": "harmonic phonons by finite displacements in r²SCAN+rVV10", "program": "Our DFT code for the forces and phonopy 4.13 for the interpolation, with our own scripts for the force constants and sums", "known_error": "In our tests of r²SCAN, 11 of 136 crystals with a measured structure had an imaginary mode, and in 7 crystals whose lowest mode was at 20i to 73i cm⁻¹, VASP's lay within 9 cm⁻¹ of it."}, "notes": ["Wavevectors q are in the reciprocal axes of the conventional cell. After ≡ comes the shortest equivalent one.", "The remaining notes are on the crystal's structure and ground state.", "The gap in r²SCAN+rVV10 is typically 20 to 30% too narrow, by our tests."], "structure": {"cell": {"a": 3.861, "b": 20.722, "c": 6.328}, "sites": [["Y", "4b", 0.25, 0.1698, 0], ["Ga", "4b", 0.25, 0.3834, 0.0646], ["S", "4b", 0.25, 0.0713, 0.7063], ["S", "4b", 0.25, 0.2822, 0.2301], ["S", "4b", 0.25, 0.39, 0.7133]], "relaxed_in": "r²SCAN+rVV10", "starting_structure": "a calculated one from the Alexandria database"}, "values": {"conductivity_W_per_m_K": null}, "ground_state": {"method": "r²SCAN+rVV10", "program": "our DFT code", "energy_above_hull_meV_per_atom": 63, "magnetic_order": "none"}, "notes_on_the_results": {"notes": ["No conductivity was calculated, since the Boltzmann equation needs every phonon to be real.", "There are imaginary modes at 1 of the 6 wavevectors that were calculated. The lowest calculated mode is 14i cm⁻¹ at the zone-boundary point q = (0, 0, 1) ≡ (0, 1, 0). It has 38% of its kinetic energy on S, 34% on Y and 28% on Ga, and moves the atoms mostly along c. So the crystal would probably distort at 0 K, unless zero-point motion prevents it. Heat can make such a structure stable, which harmonic phonons can't show."]}, "run_times": {"this_property": ["Our DFT code, r²SCAN+rVV10 single point (10 atoms, 96 k-points): 23 s on 4 vCPUs (Intel Xeon).", "Our DFT code, r²SCAN+rVV10 single point, 81 runs: from 5 s (10 atoms, 96 k-points) to 27 s (20 atoms, 48 k-points) on 16 vCPUs, summing to 18 min.", "Our DFT code, r²SCAN DFPT permittivity and Born charges with their ground state (10 atoms, 60 k-points, further k-points of its own for the field's response): 20 s on 16 vCPUs (AMD EPYC).", "phonopy, phonon spectrum and thermal properties from given force constants (10 atoms): 3 s on 4 vCPUs (AMD EPYC).", "phonopy, phonon density of states from given force constants (10 atoms): 2 s on 4 vCPUs (AMD EPYC).", "Together these used 4.9 vCPU-hours."]}}